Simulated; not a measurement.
{"what": "Modifying a surface, as before an etch: added Cl, on bare Ir(111)", "coverage": "12 Cl atoms in the cell, which is 15.7 per nm², or 1 for each (1×1) cell of the unreconstructed face", "series": "The coverage changes, through 1, 3, 4, 6, 9 and 12 in the cell.", "method": "Plane-wave PAW DFT in our DFT code, with a smooth cutoff centred on 570 eV, a shifted 4×4 mesh, a dipole correction, and Gaussian smearing of 0.2 eV, extrapolated to zero. Slabs and gases were relaxed in r²SCAN+rVV10. RPBE and rev-vdW-DF2 are single points on the r²SCAN+rVV10 structures and lattice, and of those only rev-vdW-DF2 has dispersion. The cell keeps the untreated lattice, so a modified layer can be strained. Energies have no zero-point, thermal or spin–orbit terms, and none is a barrier. Each slab's energy had a search for lower electronic states, spin-polarised ones included. Each gas is the lowest of a few shapes, in each functional's own lowest spin, which needn't be the measured ground state.", "starting_surface": "Ir₆₀, over 76.4 Å². The slab was cut from the bulk crystal, with 5 atomic layers. The lowest 2 are held at the bulk's places.", "search": "Basin hopping with short anneals, on the learned potentials PET-MAD-XS and PET-MAD-S (1.6), which have no spin, tried 20,455 structures, with the added atoms on the surface, in its bonds and beneath it. From the lowest, 200 more were tried on another learned potential. The lowest structures on like materials, at a lower coverage (repeated at other sites) and with other added elements were also tried here, first on a learned potential. The surface's own atoms could move, but none was added or lost. A structure didn't count if a molecule had come off, if two like added atoms had bonded, if one lay among the held atoms, or if it stood over 6 Å above the starting top. DFT calculated 18 of them and relaxed 6, with PET-MAD-S choosing the optimiser's steps. DFT ranked them without spin, apart from the few that had a search for lower states, and then tried 17 of the others again with spin. The lowest in this cell needn't be the real surface's form, nor one that it can reach.", "known_errors": "This kind's check against measurements passed for structures, and missed for energies and levels. In r²SCAN+rVV10, 25 bond lengths of adatoms on metals, Si and Ge were off by a mean 1.3% (0.03 Å), and the commonest site was right in all 30 layers, though for I on Ni(100) the lowest structure was a rebuilt one, and not the measured overlayer. It overbound H, O, Cl and I on metals by a mean 12% of the bond to the free atom (0.41 eV in 14 cases, against a mark of 8%), and by 28% in the four with a halogen. On those 14, rev-vdW-DF2 erred by 12% and RPBE by 5%. They take the lowest calculated coverage, which can be below the measured one. In r²SCAN+rVV10, eight changes of a work function, ionisation energy or electron affinity were off by a mean 38% (0.51 eV, against a mark of 25%), and 11 of 12 measured signs were right. The largest error was 87% (2.6 eV), for O on diamond, where the search found a rebuilt layer that the real surface needn't have. Against nine measured enthalpies of reactions among main-group gases, the bare electronic energies were off by a mean 2% (0.16 eV) in r²SCAN+rVV10, 8% in RPBE, 5% in rev-vdW-DF2 and 2% in HSE06. Against four of tungsten's fluorides, which also lack spin–orbit coupling, r²SCAN+rVV10 overbound by a mean 7% (0.9 eV). Removal energies haven't been checked against measurements, and aren't etch rates. They can jump by several eV between coverages, with how well the hole heals. Of about 1,600 whose remaining atoms another calculation also reached, a fifth were over 10% lower with the rest in its lowest known form. RPBE's removal energies can be far below the others'. In one test each on Si, TiN and HfO₂, relaxing the slabs in RPBE at its own volume raised them by 1, 5 and 19% (up to 0.65 eV), which closed under a fifth of that difference. A second search, twice as hard and from another seed, ended over 0.05 eV a cell above or below the first in 3 of 78 plain overlayers, and in 33 of 76 rebuilt layers. Those 33 differed by a median 3% of the mean reaction energy (0.04 eV), and four by over 10%. On the same structures and one k-point, VASP differed from our DFT code by a mean 0.7% in both 173 reaction energies (0.01 eV) and 100 removal energies (0.03 eV). Lower structures can still have been missed. A rebuilt layer's shift of levels depends on the structure that its search ended in, which all the methods share. In 76 such layers a second search moved it by a mean 22% (0.24 eV) in r²SCAN+rVV10, and by up to 2 eV, with a change of sign. It moved 78 plain overlayers' shifts by a mean 4%, and seven of those by 0.05 to 0.5 eV.", "lowest_structure_in_r²SCAN+rVV10": "Back bonds broken in the cell: 17. Added atoms that lie beneath a neighbour: 5. Atoms other than H, N, O, S and halogens that lie over 1.2 Å from the starting places that they best match: 2 Ir (up to 5.6 Å; 2 lifted by over 1.5 Å, and at most 3.6).", "reaction_energies_eV (negative is downhill)": [{"reaction": "1/2 Cl₂(g) → Cl(surface)", "mean_from_the_starting_surface": {"r²SCAN+rVV10": -1.25, "RPBE": -0.67, "rev-vdW-DF2": -1.07}, "methods_on_its_sign": "they agree", "mean_from_9_to_12_in_the_cell": {"r²SCAN+rVV10": -0.5, "RPBE": -0.26, "rev-vdW-DF2": -0.38}}, {"reaction": "Cl(g) → Cl(surface)", "mean_from_the_starting_surface": {"r²SCAN+rVV10": -2.56, "RPBE": -1.96, "rev-vdW-DF2": -2.48}, "methods_on_its_sign": "they agree"}, {"reaction": "HCl(g) → Cl(surface) + 1/2 H₂(g)", "mean_from_the_starting_surface": {"r²SCAN+rVV10": -0.29, "RPBE": 0.24, "rev-vdW-DF2": -0.21}, "methods_on_its_sign": "they disagree, though the two with dispersion agree"}], "taking_off_an_atom": {"about": "The energy to take one atom of the surface into the gas, alone or with ligands from within 5 Å. PET-MAD-S ranked up to 12 unlike atoms that have enough within that reach, mostly with only their own and the nearest others, and DFT relaxed what the easiest of those left behind. That had no further search, so each value is an upper bound on its reaction's energy in this cell. A lone atom was taken from a modified site. Bonds and moves are net changes, since a like atom can drop into the hole. Only these products were tried.", "from_this_surface": [{"leaves_as": "IrCl₂(g)", "its_unpaired_electrons_in_r²SCAN+rVV10": 3, "energy_eV": {"r²SCAN+rVV10": 3.32, "RPBE": 1.84, "rev-vdW-DF2": 3.37}, "methods_on_the_sign": "they agree", "bonds_cut": {"Ir–Cl": 4}, "net_bonds_gained_by_the_rest": {"Ir–Cl": 2}, "its_ligands": "It had 2 of its 2 ligands already.", "atoms_tried": 7, "largest_move_of_the_rest_Å": 1.81}, {"leaves_as": "IrCl₃(g)", "its_unpaired_electrons_in_r²SCAN+rVV10": 2, "energy_eV": {"r²SCAN+rVV10": 3.69, "RPBE": 1.32, "rev-vdW-DF2": 3.41}, "methods_on_the_sign": "they agree", "bonds_cut": {"Ir–Cl": 4}, "its_ligands": "It had 3 of its 3 ligands already.", "atoms_tried": 7, "largest_move_of_the_rest_Å": 1.54, "doubts": ["Some of these results are doubtful; see the notes after them."], "notes_on_the_results": {"doubts": ["It's magnetic in r²SCAN+rVV10 (0.8 μB over all atoms) but hardly or not at all in rev-vdW-DF2, so that may be r²SCAN's known excess of magnetism."]}}], "from_the_starting_surface": [{"leaves_as": "Ir(g)", "its_unpaired_electrons_in_r²SCAN+rVV10": 3, "energy_eV": {"r²SCAN+rVV10": 9.39, "RPBE": 8.04, "rev-vdW-DF2": 9.35}, "methods_on_the_sign": "they agree", "bonds_cut": {"Ir–Ir": 9}, "atoms_tried": 1, "largest_move_of_the_rest_Å": 0.05}]}, "the_modified_layer": {"about": "All in r²SCAN+rVV10, as means over each group. For the surface's own atoms, two numbers are the values before and after the modification. Bonds are judged by distance. A back bond joins two of the starting surface's atoms, other than H and terminal groups, and counts as broken once it's 25% longer or another atom has gone into it. ICOHP (more negative for a stronger covalent bond, and not a bond energy) and the bond order ICOBI come from our DFT code's own, still provisional projection, and compare only between bonds of the same elements. Bader's charges are left out where their basins are in doubt. Löwdin's depend on the projection, and show only trends.", "added_atoms": [{"atoms": "4 Cl, bonded to 2 Ir, with at least one of those over 0.6 Å above it", "height_over_those_Å": 0.45, "Bader_charge_e": -0.34, "Löwdin_charge_e": -0.15, "Cl–Ir": {"length_Å": 2.339, "range_Å": [2.32, 2.38], "ICOHP_eV": -2.89, "ICOBI": 0.41}}, {"atoms": "4 Cl, bonded to 1 Ir", "height_over_those_Å": 1.26, "Bader_charge_e": -0.34, "Löwdin_charge_e": -0.26, "Cl–Ir": {"length_Å": 2.277, "ICOHP_eV": -3.69, "ICOBI": 0.64}}, {"atoms": "2 Cl, bonded to 2 Ir", "height_over_those_Å": 1.62, "Bader_charge_e": -0.31, "Löwdin_charge_e": -0.14, "Cl–Ir": {"length_Å": 2.368, "ICOHP_eV": -2.74, "ICOBI": 0.43}}, {"atoms": "1 Cl, bonded to 3 Ir, with at least one of those over 0.6 Å above it", "height_over_those_Å": -0.04, "Bader_charge_e": -0.35, "Löwdin_charge_e": -0.08, "Cl–Ir": {"length_Å": 2.384, "ICOHP_eV": -2.38, "ICOBI": 0.31}}, {"atoms": "1 Cl, bonded to 3 Ir", "height_over_those_Å": 1.97, "Bader_charge_e": -0.3, "Löwdin_charge_e": -0.15, "Cl–Ir": {"length_Å": 2.51, "range_Å": [2.44, 2.56], "ICOHP_eV": -1.71, "ICOBI": 0.26}}], "lowest_and_highest_added_atom_over_the_starting_top_Å": [1.81, 4.93], "mean_distance_to_the_nearest_like_added_atom_Å": {"Cl": 3.22}, "the_surface's_atoms": [{"atoms": "10 Ir, bonded to 1 Cl of the added atoms", "rise_Å": -0.03, "Bader_charge_e": [-0.07, 0.14], "change_of_Löwdin_charge_e": 0.11, "back_bonds_an_atom": {"before": 9.0, "kept": 8.0, "broken": 1.0}, "kept_back_bonds": {"to": "Ir", "length_Å": [2.697, 2.688], "ICOHP_eV": [-1.53, -1.54], "ICOBI": [0.276, 0.279]}}, {"atoms": "2 lifted Ir, bonded to 6 Cl of the added atoms", "rise_Å": 3.59, "Bader_charge_e": [-0.07, 1.11], "change_of_Löwdin_charge_e": 0.68, "size_of_the_Hirshfeld_moment_μB": [0, 0.11], "back_bonds_an_atom": {"before": 9.0, "kept": 0.0, "broken": 9.0}}], "broken_back_bonds_in_the_cell": 17, "the_cell's_net_and_summed_absolute_moments_μB": {"after": [0.5, 0.5]}}, "levels_eV": {"work_function_before_and_after": {"r²SCAN+rVV10": [5.65, 7.3], "RPBE": [5.36, 6.9], "rev-vdW-DF2": [5.77, 7.12]}, "its_change": {"r²SCAN+rVV10": 1.65, "RPBE": 1.54, "rev-vdW-DF2": 1.36}}, "other_structures": {"others_that_r²SCAN+rVV10_relaxed_to_within_0.01_to_0.2_eV_a_cell": 2}, "structure": {"about": "Relaxed in r²SCAN+rVV10, in Cartesian Å, and without its 36 deepest atoms.", "cell": [[9.391, 0.0, 0.0], [-4.695, 8.133, 0.0], [0.0, 0.0, 28.0]], "added": ["Cl 0.75 3.98 15.73", "Cl -2.13 5.52 15.70", "Cl 0.61 7.36 15.68", "Cl 1.28 0.67 15.62", "Cl 7.61 1.88 15.60", "Cl -1.12 3.86 13.16", "Cl 1.74 5.80 13.11", "Cl 2.03 2.46 13.07", "Cl -1.37 7.19 13.05", "Cl 8.87 0.47 12.89", "Cl 5.56 1.43 12.71", "Cl 4.89 5.22 12.61"], "others": ["Ir -0.25 5.68 14.41", "Ir 0.11 2.16 14.36", "Ir -0.79 4.04 10.82", "Ir 1.53 5.44 10.81", "Ir 1.59 2.71 10.79", "Ir -0.85 6.80 10.79", "Ir 6.28 2.69 10.75", "Ir 3.93 4.09 10.74", "Ir 8.62 1.33 10.74", "Ir 6.24 0.01 10.74", "Ir 3.94 1.38 10.73", "Ir 6.26 5.41 10.71", "Ir 0.79 4.06 8.66", "Ir 0.79 6.77 8.66", "Ir 0.78 1.33 8.65", "Ir 3.16 8.09 8.65", "Ir -1.56 5.45 8.64", "Ir 3.09 0.01 8.64", "Ir 3.12 2.70 8.64", "Ir 3.14 5.44 8.64", "Ir -1.56 2.71 8.63", "Ir -3.91 6.79 8.62", "Ir 5.48 4.08 8.61", "Ir 5.48 1.34 8.57"]}, "run_times": ["r²SCAN+rVV10 relaxation of the starting surface in our DFT code, with other functionals' single points (60 atoms): 1,848 s on 16 vCPUs (AMD EPYC).", "r²SCAN+rVV10 relaxations of a gas in our DFT code, with other functionals' single points, 7 runs (1 to 4 atoms): 29 to 3,895 s each on 8 vCPUs (AMD EPYC).", "relaxations with the treatment undone, on the learned potential PET-MAD-S (1.6): 19 s on 32 vCPUs (Intel Xeon).", "r²SCAN+rVV10 relaxations of the surfaces that products leave behind, in our DFT code, with other functionals' single points, 2 runs (59 to 69 atoms): 1,747 to 5,219 s each on 32 vCPUs (AMD EPYC, Intel Xeon).", "basin hopping on the learned potentials PET-MAD-XS and PET-MAD-S (1.6), 2 runs (72 atoms): 1,178 to 1,781 s each on 16 vCPUs (AMD EPYC, Intel Xeon).", "random changes to structures, with no calculation: 7 s on 4 vCPUs (AMD EPYC).", "relaxations with a learned potential, and not DFT, 4 runs (72 atoms): 1 to 25 s each on one shared H100.", "r²SCAN+rVV10 relaxations of a coverage's candidates in our DFT code, with other functionals' single points, 2 runs (72 atoms): 3,409 to 9,243 s each on 32 vCPUs (AMD EPYC, Intel Xeon).", "a look for atoms to remove, on the learned potential PET-MAD-S (1.6): 42 s on 32 vCPUs (AMD EPYC 9755)."]}